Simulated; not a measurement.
{"formula": "GeOCl2", "space_group": "Pnna", "property": "spin–orbit splittings at the band edges", "method": {"name": "r²SCAN with spin–orbit coupling", "program": "dft", "known_error": "In our tests on 11 semiconductors with no atom heavier than tellurium, r²SCAN's split-off energies were typically 5% under the measured ones (in Carrier and Wei, arXiv:cond-mat/0403409), while its gaps are usually too narrow, and its spin splittings have had only one test against measurement (Sakano et al., arXiv:1205.3005)."}, "notes": ["The bands, and so the gap, were made self-consistent with spin–orbit coupling, with no atom moved.", "The crystal has an inversion, which with time reversal keeps every level twofold, so no band's spins are split.", "Coordinates of k are in the reciprocal axes of the conventional cell.", "The remaining notes are on the crystal's structure and ground state.", "The gap of a halide in r²SCAN+rVV10 is typically 25 to 35% too narrow, by our tests."], "structure": {"cell": {"a": 5.821, "b": 4.68, "c": 14.776}, "sites": [["Ge", "4c", 0.25, 0, 0.1816], ["O", "4d", 0.1079, 0.25, 0.25], ["Cl", "8e", 0.0009, 0.7096, 0.3981]], "relaxed_in": "r²SCAN+rVV10", "starting_structure": "a calculated one from the Alexandria database"}, "values": {"r²SCAN_gap_without_the_coupling_eV": 4.65, "r²SCAN_gap_with_the_coupling_eV": 4.64, "valence_top_at": "zone-boundary point k = (0.5, 0.5, 0.5)", "conduction_bottom_at": "Γ", "valence_spin_splitting_meV": 0, "valence_spin_splitting_coefficient_α_eV_Å": 0, "conduction_spin_splitting_meV": 0, "conduction_spin_splitting_coefficient_α_eV_Å": 0}, "ground_state": {"method": "r²SCAN+rVV10", "program": "dft", "energy_above_hull_meV_per_atom": 79, "magnetic_order": "none"}, "notes_on_the_results": {"notes": ["Without the coupling, neither edge is a threefold level that lies clear of the other bands, so no split-off energy is given.", "The remaining notes are on the crystal's structure and ground state.", "Another structure of this formula, one built by analogy in space group P-1, made of separate Ge₄O₄Cl₈ molecules, lies 17 meV per atom below the crystal."]}, "run_times": {"this_property": ["r²SCAN single point, 2 runs (16 atoms): 19 s (24 k-points) and 32 s (100 k-points) on 4 vCPUs (Intel Xeon).", "r²SCAN single point with band energies (16 atoms, 24 k-points, bands at 48 k-points): 11 s on 16 vCPUs (AMD EPYC).", "r²SCAN single point with band energies (16 atoms, 24 k-points, bands at 18 k-points): 30 s on 4 vCPUs (Intel Xeon).", "r²SCAN+SOC single point with band energies (16 atoms, 24 k-points, with a search for the band edges over many further k-points): 13 s on 16 vCPUs (AMD EPYC).", "Together these used 12 vCPU-minutes."]}}